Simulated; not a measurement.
{"formula": "BaGd2CuO5", "space_group": "Pnma", "property": "relaxed structure and formation energy", "method": {"name": "r²SCAN", "program": "dft", "known_error": "On oxides and halides in our tests, it missed measured formation enthalpies by 0.07 eV per atom and volumes by 1% on average. Its competing phases and elements may have used any of our builds. Put on one zero, their energies agreed within 0.13 meV per atom in nine of ten, but about one magnetic run in fifty ended in another state."}, "notes": ["A learned potential took the relaxation's first steps, and DFT finished it. No distortion of lower symmetry was looked for, except any that an order of spins or orbitals brings, so the crystal may be unstable against one.", "The hull is built from a list of measured and predicted phases of these elements, in the same method. Most of those were relaxed by a learned potential and then loosely by DFT, which in a few left the potential's cell as it was.", "In our tests the cohesive energies of 22 transition metals missed by 0.4 eV per atom on average, and a compound carries its elements' errors in proportion.", "A label such as Gd1 counts that element's sites, in the structure's order.", "The formation energy is relative to bcc Ba, ferromagnetic hcp Gd, fcc Cu and O₂ molecules.", "Our list of phases has no other structure of this formula, so none was compared.", "r²SCAN binds monovalent Cu in oxides too weakly against divalent Cu and the metal, by about 0.1 eV for each Cu atom in our test against measurement. So it makes Cu₂O unstable against CuO and Cu, though the real one is stable.", "r²SCAN can choose the wrong magnetic order, or give one to a crystal that really has none."], "caution": "Some of these results are doubtful; see the notes after them.", "structure": {"cell": {"a": 12.281, "b": 5.721, "c": 7.239}, "sites": [["Ba", "4c", 0.0944, 0.25, 0.0683], ["Gd", "4c", 0.212, 0.25, 0.6134], ["Gd", "4c", 0.4258, 0.25, 0.8953], ["Cu", "4c", 0.3393, 0.25, 0.2829], ["O", "4c", 0.401, 0.25, 0.5781], ["O", "8d", 0.0673, 0.5098, 0.6674], ["O", "8d", 0.2279, 0.0072, 0.3513]], "relaxed_in": "r²SCAN", "before_relaxation": {"source": "a calculated one from the Materials Project", "space_group": "Pnma", "cell": {"a": 12.377, "b": 5.767, "c": 7.337}, "sites": [["Ba", "4c", 0.0938, 0.25, 0.0722], ["Gd", "4c", 0.2124, 0.25, 0.6149], ["Gd", "4c", 0.4259, 0.25, 0.8962], ["Cu", "4c", 0.339, 0.25, 0.2835], ["O", "4c", 0.4001, 0.25, 0.5825], ["O", "8d", 0.0673, 0.5079, 0.6662], ["O", "8d", 0.2276, 0.0059, 0.3545]]}}, "values": {"formation_energy_eV_per_atom": -2.91, "energy_above_hull_meV_per_atom": 0, "cohesive_energy_eV_per_atom": 6.04, "band_gap_eV": 1.53, "gap_is_direct": false, "least_direct_gap_eV": 1.66, "density_g_per_cm3": 7.77, "volume_Å3_per_atom": 14.13, "magnetic_order": "antiferromagnetic", "kind_of_order_is_decided_in_this_method": true, "net_moment_μB_per_formula_unit": 0.0, "dimensions_of_bonding": 3, "is_polar": false, "nearest_neighbours_Å": {"Cu–O": 1.98, "Gd–O": 2.32, "Ba–O": 2.6}, "neighbours": {"Ba": "11 O at 2.60 to 3.28 Å", "Gd1": "7 O at 2.33 to 2.38 Å", "Gd2": "7 O at 2.32 to 2.41 Å and 1 Cu at 3.00 Å", "Cu": "5 O (2 at 1.98, 2 at 2.01 and 1 at 2.27 Å) and 2 Gd at 2.86 and 3.00 Å [CuO₅ square pyramid]", "O1": "1 Cu at 2.27 Å, 2 Gd at 2.32 and 2.33 Å and 3 Ba (1 at 2.60 and 2 at 2.86 Å)", "O2 and O3": "1 Cu at 1.98 to 2.01 Å, 3 Gd at 2.33 to 2.41 Å and 2 Ba at 2.97 to 3.28 Å"}, "shortest_distances_of_other_pairs_Å": {"Ba–Cu": 3.31, "Gd–Gd": 3.33, "Ba–Gd": 3.6, "Ba–Ba": 3.81}, "lowest_mixture_of_other_formulas": [{"formula": "Gd2O3", "space_group": "Ia-3", "share_of_atoms": 0.463, "formation_energy_eV_per_atom": -3.722, "structure_is_from": "the Materials Project"}, {"formula": "Ba4GdCu3O9", "space_group": "Pm-3n", "share_of_atoms": 0.315, "formation_energy_eV_per_atom": -2.242, "structure_is_from": "the Materials Project"}, {"formula": "Ba2GdCu3O6", "space_group": "P4/mmm", "share_of_atoms": 0.222, "formation_energy_eV_per_atom": -2.106, "structure_is_by_analogy": true}], "energy_above_that_mixture_meV_per_atom": -13}, "measured": ["Measured: volume 14.16 Å³/atom (diffraction)."], "notes_on_the_results": {"notes": ["Through its 11 O, Ba shares faces with 2 Ba, 6 Gd and 3 Cu, edges with 3 Gd and 1 Cu, and corners with 6 Ba and 5 Gd. Through its 7 O, Gd1 shares faces with 3 Ba, 1 Gd and 1 Cu, edges with 1 Ba, 3 Gd and 2 Cu, and corners with 3 Ba and 4 Gd. Through its 7 O, Gd2 shares faces with 3 Ba and 1 Gd, edges with 2 Ba, 5 Gd and 1 Cu, and corners with 2 Ba and 5 Cu. Through its 5 O, Cu shares faces with 3 Ba and 1 Gd, edges with 1 Ba and 3 Gd, and corners with 5 Gd.", "The relaxed crystal is itself among the listed phases, one from the Materials Project, and the Materials Project or the COD lists a sample in its space group.", "In rougher runs, whose k-points may differ, another magnetic order lies only 2.0 meV per Gd or Cu atom above the one that is given, and has a gap in r²SCAN that is about 0.6 eV narrower.", "The band gap is indirect, from the zone-boundary point k = (0.5, 0, 0.5) to the zone-boundary point k = (0.5, 0.5, 0.5). The least direct gap lies at a point near k = (0.49, 0.35, 0). Here k is in the reciprocal axes of the conventional cell.", "Without a U, the gap in r²SCAN of a compound with moments on an open d shell can be several times too narrow."]}, "run_times": {"relaxation_and_ground_state": ["The learned potential PET-OMat, first guess at the structure, which DFT may not use (36 atoms): 17 s on 4 vCPUs (AMD EPYC).", "r²SCAN single point (36 atoms, 16 k-points, spin-polarised): 53 s on 4 vCPUs (AMD EPYC).", "r²SCAN single point, 74 runs (spin-polarised): from 11 s (36 atoms, 24 k-points, light settings) to 2.4 min (36 atoms, 96 k-points) on 16 vCPUs, summing to 51 min.", "r²SCAN relaxation (36 atoms, 40 k-points, spin-polarised, 5 steps): 63 s on 16 vCPUs (Intel Xeon).", "r²SCAN single point with band energies, 3 runs (36 atoms, 96 k-points, spin-polarised): from 88 s (bands at 31 k-points) to 1.9 min (bands at 76 k-points) on 16 vCPUs (AMD EPYC), summing to 5.1 min.", "Together these used 15 vCPU-hours."]}}